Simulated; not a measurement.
{"formula": "CrRhPt2", "space_group": "I4/mmm", "property": "Bader charges", "method": {"name": "r²SCAN, with Bader's analysis of the density", "program": "our DFT code", "known_error": "In our tests on over 100 crystals, our DFT code's and VASP's mean charges of an element differed by 0.01 e in the median, and by about 0.3 e at most, in perchlorates, where our DFT code's match a calculation with all the electrons."}, "notes": ["A Bader charge is not an oxidation state: in a salt it's usually smaller, and in an alloy it also counts how the atoms share the space.", "Our own script averages the atoms' charges, and gives any maximum of the density on a bond between two like atoms of a non-metal or metalloid to those atoms.", "Electrons between the atoms, as in an electride, count as an atom's unless the density has a maximum there.", "The values leave out spin–orbit coupling.", "The remaining notes are on the crystal's structure and ground state.", "r²SCAN puts the magnetic metals Cr, Fe and Co too low in energy beside many of their compounds, so one that has been made can seem unstable, most of all where that element is among its competing phases.", "r²SCAN can give a metal moments that are too large, or that the real one lacks, and can choose the wrong order."], "values": {"mean_charges_e": {"Cr": 1.12, "Rh": -0.08, "Pt": -0.52}, "mean_basin_volumes_Å3": {"Cr": 9.5, "Rh": 14.5, "Pt": 16.8}}, "structure": {"cell": {"a": 3.84, "c": 7.822}, "sites": [["Cr", "2a", 0, 0, 0], ["Rh", "2b", 0, 0, 0.5], ["Pt", "4d", 0, 0.5, 0.25]], "relaxed_in": "r²SCAN", "starting_structure": "a calculated one from the Alexandria database"}, "ground_state": {"method": "r²SCAN", "program": "our DFT code", "energy_above_hull_meV_per_atom": 47, "magnetic_order": "antiferromagnetic"}, "notes_on_the_results": {"notes": ["The remaining notes are on the crystal's structure and ground state.", "Another structure of this formula, one from OQMD in space group P4/mmm, lies 25 meV per atom below the crystal."]}, "run_times": {"this_property": ["Our DFT code, r²SCAN single point with Bader charges (8 atoms, 810 k-points, spin-polarised): 93 s on 4 vCPUs (Intel Xeon)."]}}